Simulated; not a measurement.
{"formula": "C19H18FNO", "space_group": "P2_1", "property": "band gap", "method": {"name": "HSE06, without phonons or spin–orbit coupling, but for the values that name the coupling", "program": "dft", "known_error": "In our tests on crystals of molecules or rare-gas atoms, HSE06's gap was 2 to 4.6 eV narrower than our G₀W₀'s and 3.8 narrower than one measured band gap, though 0.3 above one edge of absorption."}, "notes": ["Coordinates of k are in the reciprocal axes of the conventional cell."], "structure": {"cell": {"a": 7.723, "b": 10.284, "c": 9.175, "beta": 95.05}, "sites": [["C", "2a", 0.0039, 0, 0.3422], ["C", "2a", 0.0442, 0.3436, 0.9055], ["C", "2a", 0.0938, 0.9316, 0.109], ["C", "2a", 0.1173, 0.0097, 0.2335], ["C", "2a", 0.1335, 0.4122, 0.672], ["C", "2a", 0.1338, 0.426, 0.2858], ["C", "2a", 0.1539, 0.8942, 0.8468], ["C", "2a", 0.1572, 0.3338, 0.7957], ["C", "2a", 0.2083, 0.7843, 0.7878], ["C", "2a", 0.2238, 0.942, 0.9953], ["C", "2a", 0.2256, 0.6518, 0.3749], ["C", "2a", 0.2668, 0.5256, 0.3339], ["C", "2a", 0.3407, 0.6963, 0.8647], ["C", "2a", 0.3565, 0.7355, 0.4304], ["C", "2a", 0.3777, 0.7311, 0.026], ["C", "2a", 0.3963, 0.8777, 0.0443], ["C", "2a", 0.4292, 0.0703, 0.6015], ["C", "2a", 0.4405, 0.4859, 0.3448], ["C", "2a", 0.4713, 0.1945, 0.5557], ["H", "2a", 0.0214, 0.0633, 0.4369], ["H", "2a", 0.0226, 0.0672, 0.8116], ["H", "2a", 0.0643, 0.283, 1.0025], ["H", "2a", 0.0918, 0.6853, 0.3672], ["H", "2a", 0.1511, 0.7553, 0.6808], ["H", "2a", 0.2232, 0.4066, 0.588], ["H", "2a", 0.2215, 0.0804, 0.2441], ["H", "2a", 0.2645, 0.2656, 0.8077], ["H", "2a", 0.27, 0.6975, 0.0862], ["H", "2a", 0.2953, 0.5957, 0.8524], ["H", "2a", 0.2946, 0.0388, 0.5944], ["H", "2a", 0.3231, 0.8326, 0.4639], ["H", "2a", 0.3699, 0.2574, 0.5065], ["H", "2a", 0.4348, 0.9048, 0.1578], ["H", "2a", 0.4614, 0.7, 0.8094], ["H", "2a", 0.4708, 0.3882, 0.3112], ["H", "2a", 0.4948, 0.9152, 0.9761], ["H", "2a", 0.4939, 0.6813, 0.0729], ["O", "2a", 0.162, 0.3099, 0.3062], ["N", "2a", 0.0195, 0.9727, 0.7807], ["F", "2a", 0.2566, 0.0784, 0.9785]], "relaxed_in": "r²SCAN+rVV10", "starting_structure": "a measured one from the Crystallography Open Database"}, "values": {"band_gap_eV": 4.36, "gap_type": "direct", "valence_top_at": "zone-boundary point k = (0.5, 0, 0)", "conduction_bottom_at": "zone-boundary point k = (0.5, 0, 0)", "least_direct_gap_eV": 4.36, "band_gap_with_spin_orbit_eV": 4.36}, "ground_state": {"method": "r²SCAN+rVV10", "program": "dft", "energy_above_hull_meV_per_atom": 186, "band_gap_eV": 3.49, "magnetic_order": "none"}, "notes_on_the_results": {"notes": ["The conduction bands are as low at the zone-boundary point k = (0.5, 0, −0.5), to within 0.01 eV.", "Spin–orbit coupling doesn't change the gap in r²SCAN on this structure, and so is taken not to change HSE06's."]}, "run_times": {"this_property": ["HSE06 single point with band energies (80 atoms, 8 k-points, bands at 4 k-points): 59 s on 32 vCPUs (Intel Xeon).", "r²SCAN single point, 2 runs (80 atoms): 15 s (16 k-points) and 61 s (60 k-points) on 16 vCPUs (Intel Xeon).", "r²SCAN single point with band energies, 2 runs (80 atoms, 16 k-points): 65 s (bands at 23 k-points) and 82 s (bands at 51 k-points) on 16 vCPUs (Intel Xeon).", "r²SCAN+SOC single point with band energies (80 atoms, 16 k-points, with a search for the band edges over many further k-points): 6.1 min on 16 vCPUs (Intel Xeon).", "Together these used 3.1 vCPU-hours.", "Of these, the runs added for a study of the band edges with spin–orbit coupling (methods run: r²SCAN, r²SCAN+SOC) used 2.6 vCPU-hours.", "A calculation may also rest on runs that weren't added for it."]}}